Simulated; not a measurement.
{"formula": "Li8Sb2S", "space_group": "Immm", "property": "Mössbauer parameters", "of": {"nucleus": "121Sb"}, "method": {"name": "r²SCAN", "program": "dft", "known_error": "In our tests its isomer shifts missed 16 measured ones by 0.5 mm/s on average, and its quadrupole couplings missed 83 measured ones of various elements, three of them Sb's, by 10% in the median."}, "notes": ["The parameters are for atoms at rest. Velocities are for the γ ray of 37.13 keV. The coupling is eQVzz, for the ground level's tabulated quadrupole moment Q of −543 mb (Stone, IAEA, INDC(NDS)-0833, 2021).", "The isomer shift is against InSb, from the density at the nucleus by a straight line that is fitted to the measured shifts of 16 sites. In our tests that line put InSb itself at +0.47 mm/s, and not at zero. How well it ranks similar crystals hasn't been tested.", "Spin–orbit coupling is left out, which can move the gradients at and beside Sb. In our tests it moved some heavy elements' by next to nothing, and Bi's in Bi₂Se₃ by over half."], "caution": "The crystal's structure or ground state is in some doubt; see the notes after the results.", "structure": {"cell": {"a": 4.619, "b": 5.983, "c": 14.077}, "sites": [["Li", "4g", 0, 0.2463, 0], ["Li", "4i", 0, 0, 0.2082], ["Li", "8l", 0, 0.2527, 0.3651], ["Sb", "4j", 0.5, 0, 0.3285], ["S", "2b", 0, 0.5, 0.5]], "relaxed_in": "r²SCAN", "starting_structure": "a calculated one from the Alexandria database"}, "values": {"sites": {"Sb": {"isomer_shift_mm_per_s": 2.05, "quadrupole_coupling_mm_per_s": 2.4, "Vzz_1e21_V_per_m2": -5.47, "asymmetry": 0.02, "Vzz_axis": "along a"}}}, "ground_state": {"method": "r²SCAN", "program": "dft", "energy_above_hull_meV_per_atom": 51, "magnetic_order": "none"}, "notes_on_the_results": {"notes": ["By Löwdin's projections, Sb's valence shell holds 1.64 s and 4.92 p electrons, of which the p orbital along the axis of Vzz holds 1.67 electrons, and the two across it 1.63 each on average. These counts move charge from anions to cations, so they compare only between sites with like neighbours, and to about 0.03 electron. In our tests an imbalance of under 0.2 electron followed the gradient poorly. In a few test crystals an s electron was worth about −19 mm/s of shift, and a p electron +1.", "The remaining notes are on the crystal's structure and ground state.", "Learned potentials relaxed some other structures of this formula and put them higher, and DFT didn't calculate them, so one may still be lower.", "Without spin–orbit coupling, a narrow gap in r²SCAN of a compound of Sb, Te, Hg or Tl can be too wide as well as too narrow."]}, "run_times": {"this_property": ["r²SCAN single point with electric field gradients (11 atoms, 200 k-points): 19 s on 4 vCPUs (Intel Xeon).", "r²SCAN single point (11 atoms, 200 k-points): 21 s on 4 vCPUs (Intel Xeon).", "Together these used 2.7 vCPU-minutes."]}}